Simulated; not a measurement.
{"material": "Fm-3m LaMg₃(111) on P6₄22 TaSi₂(10-11)", "family": "joints between two conductors", "design": {"substrate": "TaSi2", "film": "LaMg3", "fit": 1}, "method": "One abrupt interface between two stoichiometric slabs in vacuum, at 0 K, with the film strained to the substrate. Indices are on the axes of each space group's standard setting. Each crystal was relaxed beforehand in r²SCAN+rVV10 in VASP. The learned potential PET-MAD ranked its faces and endings, and with D3 chose the arrangement, and but for magnetic metals and some other magnets set the film's thinning and inner displacements and each slab's far face, which DFT holds as they are. r²SCAN+rVV10 in our DFT code (PAW, 480 eV, dipole correction) relaxed up to 6 Å on each side of the interface, and the same atoms of each slab alone, for up to three pairs of endings. The values are those of the pair with the highest work of separation less the cost of its two cuts, which is the potential's less what the bare slabs gain in DFT.", "check_against_measurements": {"summary": "The works were compared with published values for 30 pairs. The 6 pairs of solid elements, whose values rest on estimated surface energies, were 0.27 J/m² off (root mean square), but the 24 of a metal on a carbide, nitride or boride, mostly measured as liquid drops and then raised by 28% (the median by which the solid metals' calculated surface energies exceed their liquids' measured surface tensions), were 1.3 J/m² too high on average, and their differences hardly beat predicting none (1.15 against 1.26 J/m²). The work functions of 41 faces, nearly all of elements, were 0.31 eV off, and 0.11 eV too low on average. Works between other compounds, and the distance, are unchecked. About a fifth of the library was added after this comparison: most of its magnets, ordered alloys and semimetals, every crystal of over 24 atoms, and those with Pr, Nd or a noble gas.", "properties": {"work of separation": {"bar": "missed, with an error in a change of 1.18 J/m², against a bar of 0.45 and 1.44 for predicting no change", "least_change_taken_as_resolved": "1.45 J/m²"}, "contact potential": {"bar": "missed, with an error in a change of 0.41 eV, against a bar of 0.30 and 0.82 for predicting no change", "least_change_taken_as_resolved": "0.45 eV"}}}, "warnings": ["Nothing tests how far the two crystals would react in time, or whether this interface could be grown. Other faces, endings or oxygen contents can give very different values."], "caution": "Some of these results are doubtful; see the notes after them.", "substrate": {"formula": "TaSi2", "space_group": "P6_422", "lattice_lengths_A": [4.767, 4.767, 6.553], "face": "(10-11)", "cells_in_the_ending": 1, "outer_planes_before_relaxing": "Si₂, Si at 0.7 Å, TaSi at 1.2 Å, Ta at 1.8 Å", "on_the_relaxed_bare_face": "each element's outermost atom lies at a depth of 0.0 Å for Si and 1.3 Å for Ta", "bare_work_function_eV": 5.03}, "film": {"formula": "LaMg3", "space_group": "Fm-3m", "lattice_lengths_A": [7.47, 7.47, 7.47], "face": "(111)", "cells_in_the_ending": 1, "outer_planes_before_relaxing": "Mg, La at 1.1 Å, Mg at 2.2 Å", "on_the_relaxed_bare_face": "each element's outermost atom lies at a depth of 0.0 Å for Mg and 0.8 Å for La", "note": "The lattice lengths are the unstrained crystal's, and the bare levels the strained film's.", "bare_work_function_eV": 3.43}, "fit": "6 cells of LaMg₃(111) on 4 of TaSi₂(10-11), with [10-1] along [01-1-1], in 147.7 Å² and 216 atoms; the film is strained by +2.4% and −0.5% in the plane and −0.2% along its normal", "values": {"work_of_separation_J_per_m2": 2.71, "shortest_distance_across_A": 2.58, "contact_potential_eV": -1.6}, "standard_errors": {"work_of_separation_J_per_m2": 0.11, "contact_potential_eV": 0.33, "shortest_distance_across_A": 0.01}, "definitions": {"work_of_separation_J_per_m2": "The energy to part the interface into two relaxed slabs, with the film still strained.", "shortest_distance_across_A": "The shortest distance between an atom of the substrate and one of the film.", "contact_potential_eV": "The film's work function less the substrate's, on the bare faces that join.", "standard_errors": "Rough allowances for tied endings, a field in a slab, charge in r²SCAN's bands or a semimetal's gap on the k-mesh. They aren't statistical, and leave out the method's own error."}, "search": ["the learned potential PET-MAD, with D3's dispersion, relaxed 126 placings of 9 pairs of endings, and has a work of separation of 2.94 J/m² for this one", "TaSi₂ ends, before relaxing and in one cell of its face, in Si₂, Si at 0.7 Å, TaSi at 1.2 Å, Ta at 1.8 Å", "LaMg₃ ends, before relaxing and in one cell of its face, in Mg, La at 1.1 Å, Mg at 2.2 Å"], "other_endings": ["in the same DFT with TaSi₂ ending in Si, Si at 0.7 Å, TaSi at 1.2 Å, Ta at 1.8 Å (the cut goes through a plane of Si₂, and leaves it partly filled, with Si) and LaMg₃ ending in La, Mg at 1.1 Å, Mg at 2.2 Å, which ranks 0.04 J/m² behind: contact potential −2.25 eV and work of separation 2.55 J/m², with a bare work function of 4.70 eV for TaSi₂, a bare work function of 2.44 eV for LaMg₃ and Mg–Si nearest across (its joined cell's furthest atom, of Si, moved 2.70 Å; less sure, for a rearranged joined cell)", "in the same DFT with TaSi₂ ending in Si, Si at 0.7 Å, TaSi at 1.2 Å, Ta at 1.8 Å (the cut goes through a plane of Si₂, and leaves it partly filled, with Si), which ranks 0.10 J/m² behind: contact potential −1.26 eV and work of separation 2.49 J/m², with a bare work function of 4.70 eV for TaSi₂ and Mg–Si nearest across (its joined cell's furthest atom, of Mg, moved 2.67 Å; less sure, for a rearranged joined cell, a rearranged bare slab, the start of a reaction or of mixing and a slab that may have changed form)", "another pair of endings ties with the first, in this ranking or in the potential's alone, so its values could have come first"], "bonding": "shortest distance across 2.58 Å (Mg–Si, the film's atom first); contacts within 1.17 times their covalent radii and 0.7 Å of both atoms' shortest: Mg–Si 14.9 per nm² at 2.58–2.95 Å, Mg–Ta 4.1 per nm² at 2.81–3.20 Å, La–Si 11.5 per nm² at 2.83–3.44 Å, La–Ta 2.7 per nm² at 3.24–3.43 Å", "structure": {"cell_A": [[-7.151, 7.745, 0.0], [-11.918, -7.745, 0.0], [0.0, 0.0, 40.32]], "symbols": "Si Si Ta Ta Ta Si Si Si Si Si Si Ta Ta Ta Si Si Si Si Si Si Ta Ta Ta Si Si Si Si Si Si Ta Ta Ta Si Si Si Si Si Si Ta Ta Ta Si Si Si Si Si Si Ta Ta Ta Si Si Si Si Si Si Ta Ta Ta Si Si Si Si Si Si Ta Ta Ta Si Si Si Si Si Si Ta Ta Ta Si Si Si Si Si Si Ta Ta Ta Si Si Si Si Si Si Ta Ta Ta Si Si Si Si Si Si Ta Ta Ta Si Si Si Si Si Si Ta Ta Ta Si Si Si Si Si Si Ta Ta Ta Si Si Si Si Si Si Ta Ta Ta Si Si Si Si Si Si Ta Ta Ta Si Si Si Si Mg Mg La Mg Mg Mg La Mg Mg Mg La Mg Mg Mg La Mg Mg Mg La Mg Mg Mg La Mg Mg Mg La Mg Mg Mg La Mg Mg Mg La Mg Mg Mg La Mg Mg Mg La Mg Mg Mg La Mg Mg Mg La Mg Mg Mg La Mg Mg Mg La Mg Mg Mg La Mg Mg Mg La Mg Mg Mg La Mg", "substrate_atoms": 144, "positions_from_the_learned_potential_A": [[-7.11, -3.64, 7.32], [-8.43, -0.66, 7.83], [-13.07, 1.88, 7.95], [-4.77, -2.92, 8.43], [-10.74, 0.07, 9.01], [-10.67, 2.62, 8.84], [-7.16, -2.21, 9.37], [-13.18, 3.35, 10.13], [-13.16, 0.78, 10.19], [-4.78, -1.41, 10.76], [-10.67, 1.51, 11.26], [-8.34, -3.63, 11.26], [-7.15, -0.7, 11.87], [-13.11, 2.25, 12.46], [-5.91, -2.9, 12.46], [-4.77, -0.01, 12.95], [-8.4, -2.2, 13.56], [-10.78, 2.99, 13.61], [-11.92, 0.8, 14.22], [-13.05, 3.69, 14.72], [-5.96, -1.45, 14.75], [-14.3, 1.49, 15.31], [-8.33, -3.32, 15.89], [-8.29, -0.71, 15.91], [-11.92, 2.19, 16.46], [-6.02, 0.02, 17.05], [-5.99, -2.55, 17.1], [-14.25, 2.98, 17.68], [-8.31, -1.81, 18.16], [-13.1, 0.72, 18.25], [-11.98, 3.71, 18.98], [-5.94, -1.13, 19.34], [-10.69, 1.43, 19.54], [-7.3, -3.35, 19.76], [-13.29, 1.91, 20.63], [-8.22, -0.56, 20.51], [-9.5, 4.1, 7.32], [-3.66, -0.66, 7.83], [-8.3, 1.88, 7.95], [-7.16, 4.82, 8.43], [-5.97, 0.07, 9.01], [-5.9, 2.62, 8.84], [-9.54, 5.54, 9.37], [-8.41, 3.35, 10.13], [-8.39, 0.78, 10.19], [-7.16, 6.33, 10.76], [-5.9, 1.51, 11.26], [-10.73, 4.11, 11.26], [-2.38, -0.7, 11.87], [-8.34, 2.25, 12.46], [-8.29, 4.84, 12.46], [-7.15, 7.74, 12.95], [-3.63, -2.2, 13.56], [-6.02, 2.99, 13.61], [-7.15, 0.8, 14.22], [-8.29, 3.69, 14.72], [-8.34, 6.29, 14.75], [-9.54, 1.49, 15.34], [-10.73, 4.42, 15.94], [-3.52, -0.71, 15.92], [-7.16, 2.21, 16.45], [-1.27, -0.02, 16.99], [-8.41, 5.14, 17.08], [-9.61, 2.98, 17.81], [-3.5, -1.78, 18.23], [-8.34, 0.77, 18.22], [-7.19, 3.65, 18.85], [-8.2, 6.66, 19.25], [-5.86, 1.45, 19.51], [-9.54, 4.52, 19.84], [-8.28, 2.03, 20.83], [-4.51, -2.33, 21.19], [-4.73, 4.1, 7.32], [-17.96, -0.66, 7.83], [-3.53, 1.88, 7.95], [-14.31, -2.92, 8.43], [-1.2, 0.07, 9.01], [-13.05, -5.13, 8.84], [-16.69, -2.21, 9.37], [-3.65, 3.35, 10.13], [-3.63, 0.78, 10.19], [-14.31, -1.41, 10.76], [-13.05, -6.23, 11.26], [-5.96, 4.11, 11.26], [-16.68, -0.7, 11.87], [-3.57, 2.25, 12.46], [-15.44, -2.9, 12.46], [-14.3, -0.01, 12.95], [-6.02, 5.54, 13.56], [-13.17, -4.75, 13.61], [-2.38, 0.8, 14.22], [-3.52, 3.69, 14.72], [-15.49, -1.45, 14.75], [-4.77, 1.49, 15.34], [-5.94, 4.41, 15.9], [-17.82, -0.73, 15.88], [-2.38, 2.21, 16.44], [-15.54, -0.03, 17.0], [-15.56, -2.58, 17.1], [-4.8, 2.98, 17.77], [-5.92, 5.88, 18.14], [-3.58, 0.77, 18.18], [-14.33, -4.09, 18.85], [-15.51, -1.05, 19.31], [-13.08, -6.29, 19.29], [-4.82, 4.48, 19.8], [-3.6, 2.46, 20.93], [-17.85, -0.58, 20.69], [-11.88, -3.64, 7.32], [-13.2, -0.66, 7.83], [-10.68, -5.86, 7.95], [-9.54, -2.92, 8.43], [-15.51, 0.07, 9.01], [-8.28, -5.13, 8.84], [-11.93, -2.21, 9.37], [-10.8, -4.4, 10.13], [-10.78, -6.97, 10.19], [-9.55, -1.41, 10.76], [-15.44, 1.51, 11.26], [-13.11, -3.63, 11.26], [-11.91, -0.7, 11.87], [-10.72, -5.5, 12.46], [-10.68, -2.9, 12.46], [-9.53, -0.01, 12.95], [-13.17, -2.2, 13.56], [-8.4, -4.75, 13.61], [-16.69, 0.8, 14.22], [-10.67, -4.05, 14.72], [-10.73, -1.45, 14.75], [-11.92, -6.26, 15.29], [-13.13, -3.3, 15.9], [-13.06, -0.71, 15.93], [-9.53, -5.58, 16.38], [-10.78, 0.01, 17.07], [-10.85, -2.51, 17.07], [-11.94, -4.78, 17.64], [-13.09, -1.87, 18.24], [-17.89, 0.69, 18.15], [-9.54, -4.07, 18.56], [-10.73, -1.14, 19.35], [-15.47, 1.51, 19.22], [-11.89, -3.51, 19.8], [-10.58, -5.59, 20.32], [-13.14, -0.5, 20.63], [-13.52, 0.44, 33.0], [-15.76, -1.71, 32.41], [-16.39, 1.3, 31.27], [-13.44, 0.45, 30.08], [-15.7, -1.7, 29.09], [-16.38, 1.31, 27.99], [-13.44, 0.45, 26.93], [-15.67, -1.64, 25.74], [-16.1, 1.51, 24.95], [-13.4, 0.47, 23.5], [-15.5, -2.26, 22.27], [-15.85, 1.11, 21.9], [-8.36, 1.73, 33.0], [-10.59, -0.42, 32.41], [-11.22, 2.59, 31.27], [-8.27, 1.74, 30.08], [-10.54, -0.41, 29.09], [-11.22, 2.6, 27.99], [-8.28, 1.74, 26.93], [-10.54, -0.45, 25.86], [-11.23, 2.54, 24.9], [-8.25, 2.3, 23.73], [-10.2, -0.02, 22.55], [-10.79, 3.02, 21.81], [-3.19, 3.02, 33.0], [-5.43, 0.87, 32.41], [-6.06, 3.88, 31.27], [-3.11, 3.03, 30.08], [-5.37, 0.88, 29.09], [-6.05, 3.89, 27.99], [-3.11, 3.03, 26.93], [-5.34, 0.88, 25.76], [-5.99, 4.05, 24.85], [-3.63, 2.51, 23.72], [-5.89, 0.18, 22.39], [-6.02, 3.25, 21.75], [-9.94, -3.44, 33.0], [-12.18, -5.58, 32.41], [-12.81, -2.57, 31.27], [-9.86, -3.42, 30.08], [-12.13, -5.57, 29.09], [-12.81, -2.56, 27.99], [-9.87, -3.42, 26.93], [-12.02, -5.57, 25.66], [-12.83, -2.59, 24.96], [-10.0, -3.47, 23.9], [-12.7, -5.67, 22.22], [-12.22, -2.4, 22.14], [-4.78, -2.15, 33.0], [-7.02, -4.29, 32.41], [-7.65, -1.28, 31.27], [-4.7, -2.13, 30.08], [-6.96, -4.28, 29.09], [-7.64, -1.27, 27.99], [-4.7, -2.13, 26.93], [-6.89, -4.24, 25.96], [-7.67, -1.28, 24.98], [-4.11, -2.27, 23.83], [-6.71, -3.79, 22.67], [-9.54, -3.09, 21.19], [-6.77, 6.89, 33.0], [-9.0, 4.74, 32.41], [-2.48, 0.01, 31.27], [-6.68, 6.9, 30.08], [-8.95, 4.75, 29.09], [-2.48, 0.02, 27.99], [-6.69, 6.91, 26.93], [-8.9, 4.74, 25.74], [-2.32, -0.0, 24.86], [-17.98, -0.43, 23.74], [-8.21, 5.42, 22.28], [-3.06, -0.16, 20.95]], "relaxed_positions_A": [[-7.11, -3.64, 7.32], [-8.43, -0.66, 7.83], [-13.07, 1.88, 7.95], [-4.77, -2.92, 8.43], [-10.74, 0.07, 9.01], [-10.67, 2.62, 8.84], [-7.16, -2.21, 9.37], [-13.18, 3.35, 10.13], [-13.16, 0.78, 10.19], [-4.78, -1.41, 10.76], [-10.67, 1.51, 11.26], [-8.34, -3.63, 11.26], [-7.15, -0.7, 11.87], [-13.11, 2.25, 12.46], [-5.91, -2.9, 12.46], [-4.77, -0.01, 12.95], [-8.4, -2.2, 13.56], [-10.78, 2.99, 13.61], [-11.92, 0.8, 14.22], [-13.05, 3.69, 14.72], [-5.96, -1.45, 14.75], [-14.3, 1.48, 15.33], [-8.35, -3.3, 15.93], [-8.28, -0.69, 15.96], [-11.91, 2.19, 16.47], [-6.04, 0.02, 17.07], [-5.98, -2.55, 17.13], [-14.26, 2.99, 17.72], [-8.31, -1.81, 18.23], [-13.09, 0.75, 18.3], [-11.96, 3.73, 18.98], [-5.9, -1.11, 19.38], [-10.67, 1.46, 19.57], [-7.31, -3.35, 19.82], [-13.31, 2.0, 20.67], [-8.15, -0.69, 20.63], [-9.5, 4.1, 7.32], [-3.66, -0.66, 7.83], [-8.3, 1.88, 7.95], [-7.16, 4.82, 8.43], [-5.97, 0.07, 9.01], [-5.9, 2.62, 8.84], [-9.54, 5.54, 9.37], [-8.41, 3.35, 10.13], [-8.39, 0.78, 10.19], [-7.16, 6.33, 10.76], [-5.9, 1.51, 11.26], [-10.73, 4.11, 11.26], [-2.38, -0.7, 11.87], [-8.34, 2.25, 12.46], [-8.29, 4.84, 12.46], [-7.15, 7.74, 12.95], [-3.63, -2.2, 13.56], [-6.02, 2.99, 13.61], [-7.15, 0.8, 14.22], [-8.29, 3.69, 14.72], [-8.34, 6.29, 14.75], [-9.54, 1.49, 15.35], [-10.72, 4.43, 15.95], [-3.52, -0.71, 15.96], [-7.16, 2.19, 16.48], [-1.28, 0.0, 17.01], [-8.4, 5.16, 17.11], [-9.58, 2.99, 17.83], [-3.49, -1.79, 18.27], [-8.33, 0.79, 18.32], [-7.18, 3.68, 18.88], [-8.18, 6.68, 19.28], [-5.86, 1.47, 19.5], [-9.53, 4.53, 19.89], [-8.33, 2.13, 20.9], [-4.42, -2.29, 21.26], [-4.73, 4.1, 7.32], [-17.96, -0.66, 7.83], [-3.53, 1.88, 7.95], [-14.31, -2.92, 8.43], [-1.2, 0.07, 9.01], [-13.05, -5.13, 8.84], [-16.69, -2.21, 9.37], [-3.65, 3.35, 10.13], [-3.63, 0.78, 10.19], [-14.31, -1.41, 10.76], [-13.05, -6.23, 11.26], [-5.96, 4.11, 11.26], [-16.68, -0.7, 11.87], [-3.57, 2.25, 12.46], [-15.44, -2.9, 12.46], [-14.3, -0.01, 12.95], [-6.02, 5.54, 13.56], [-13.17, -4.75, 13.61], [-2.38, 0.8, 14.22], [-3.52, 3.69, 14.72], [-15.49, -1.45, 14.75], [-4.77, 1.49, 15.35], [-5.94, 4.42, 15.94], [-17.81, -0.72, 15.92], [-2.39, 2.19, 16.43], [-15.56, -0.02, 17.05], [-15.53, -2.56, 17.12], [-4.78, 3.0, 17.81], [-5.89, 5.88, 18.22], [-3.58, 0.78, 18.19], [-14.32, -4.08, 18.87], [-15.49, -1.02, 19.37], [-13.11, -6.27, 19.38], [-4.77, 4.48, 19.88], [-3.56, 2.58, 21.11], [-17.85, -0.52, 20.77], [-11.88, -3.64, 7.32], [-13.2, -0.66, 7.83], [-10.68, -5.86, 7.95], [-9.54, -2.92, 8.43], [-15.51, 0.07, 9.01], [-8.28, -5.13, 8.84], [-11.93, -2.21, 9.37], [-10.8, -4.4, 10.13], [-10.78, -6.97, 10.19], [-9.55, -1.41, 10.76], [-15.44, 1.51, 11.26], [-13.11, -3.63, 11.26], [-11.91, -0.7, 11.87], [-10.72, -5.5, 12.46], [-10.68, -2.9, 12.46], [-9.53, -0.01, 12.95], [-13.17, -2.2, 13.56], [-8.4, -4.75, 13.61], [-16.69, 0.8, 14.22], [-10.67, -4.05, 14.72], [-10.73, -1.45, 14.75], [-11.92, -6.27, 15.3], [-13.13, -3.3, 15.92], [-13.05, -0.71, 15.98], [-9.54, -5.58, 16.41], [-10.78, 0.03, 17.1], [-10.84, -2.5, 17.1], [-11.96, -4.79, 17.69], [-13.09, -1.85, 18.34], [-17.92, 0.7, 18.2], [-9.54, -4.08, 18.59], [-10.71, -1.1, 19.4], [-15.47, 1.51, 19.34], [-11.87, -3.49, 19.84], [-10.62, -5.6, 20.36], [-13.11, -0.42, 20.7], [-13.43, 0.52, 33.19], [-15.67, -1.63, 32.59], [-16.3, 1.39, 31.46], [-13.35, 0.53, 30.26], [-15.62, -1.62, 29.28], [-16.3, 1.39, 28.18], [-13.36, 0.54, 27.12], [-15.6, -1.58, 25.86], [-16.08, 1.51, 25.07], [-13.34, 0.57, 23.64], [-15.49, -2.14, 22.41], [-15.88, 1.24, 22.01], [-8.27, 1.81, 33.19], [-10.51, -0.34, 32.59], [-11.14, 2.68, 31.46], [-8.19, 1.82, 30.26], [-10.45, -0.32, 29.28], [-11.13, 2.68, 28.18], [-8.19, 1.83, 27.12], [-10.47, -0.36, 25.96], [-11.14, 2.63, 25.04], [-8.18, 2.29, 23.9], [-10.12, -0.04, 22.61], [-10.83, 3.02, 21.88], [-3.1, 3.1, 33.19], [-5.34, 0.95, 32.59], [-5.97, 3.97, 31.46], [-3.02, 3.11, 30.26], [-5.29, 0.97, 29.28], [-5.97, 3.97, 28.18], [-3.03, 3.12, 27.12], [-5.28, 0.96, 25.83], [-5.95, 4.12, 25.01], [-3.52, 2.66, 23.9], [-5.78, 0.26, 22.41], [-6.02, 3.34, 21.83], [-9.86, -3.35, 33.19], [-12.09, -5.5, 32.59], [-12.72, -2.49, 31.46], [-9.78, -3.34, 30.26], [-12.04, -5.49, 29.28], [-12.72, -2.48, 28.18], [-9.78, -3.34, 27.12], [-11.96, -5.49, 25.78], [-12.75, -2.51, 25.07], [-9.95, -3.46, 24.02], [-12.64, -5.64, 22.34], [-12.24, -2.39, 22.17], [-4.69, -2.06, 33.19], [-6.93, -4.21, 32.59], [-7.56, -1.2, 31.46], [-4.61, -2.05, 30.26], [-6.88, -4.2, 29.28], [-7.56, -1.19, 28.18], [-4.62, -2.05, 27.12], [-6.83, -4.17, 26.02], [-7.58, -1.17, 25.11], [-4.14, -2.16, 23.98], [-6.7, -3.65, 22.69], [-9.56, -3.11, 21.26], [-6.68, 6.97, 33.19], [-8.92, 4.83, 32.59], [-2.4, 0.09, 31.46], [-6.6, 6.99, 30.26], [-8.86, 4.84, 29.28], [-2.39, 0.1, 28.18], [-6.6, 6.99, 27.12], [-8.86, 4.8, 25.83], [-2.25, 0.06, 25.01], [-18.03, -0.45, 23.88], [-8.27, 5.44, 22.35], [-2.99, -0.06, 21.01]], "largest_force_eV_per_A": 0.062}, "notes_on_the_results": {"warnings": ["The joined cell has rearranged, moving an atom of Si in TaSi₂ by 2.2 Å and an atom of Mg in LaMg₃ by 2.9 Å, and another search could end elsewhere.", "Alone, the slab of LaMg₃ has rearranged, moving an atom of Mg by 3.4 Å. Its bare levels are that slab's, and the work is measured against it."]}, "run_times": ["structure search with the learned potential PET-MAD and D3 (216 atoms): 871 s on 16 vCPUs (AMD EPYC).", "r²SCAN+rVV10 relaxation of a slab in our DFT code, 7 runs (72 to 216 atoms): 113 to 3,106 s each on 16 vCPUs (Intel Xeon).", "r²SCAN+rVV10 single point of a slab in our DFT code, 7 runs (72 to 216 atoms): 121 to 952 s each on 16 vCPUs (Intel Xeon)."]}